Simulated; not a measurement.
{"formula": "Cu14ZnSi", "space_group": "Amm2", "property": "Bader charges", "method": {"name": "r²SCAN, with Bader's analysis of the density", "program": "our DFT code", "known_error": "In our tests on over 100 crystals, our DFT code's and VASP's mean charges of an element differed by 0.01 e in the median, and by about 0.3 e at most, in perchlorates, where our DFT code's match a calculation with all the electrons."}, "notes": ["A Bader charge is not an oxidation state: in a salt it's usually smaller, and in an alloy it also counts how the atoms share the space.", "Our own script averages the atoms' charges, and gives any maximum of the density on a bond between two like atoms of a non-metal or metalloid to those atoms.", "Electrons between the atoms, as in an electride, count as an atom's unless the density has a maximum there."], "structure": {"cell": {"a": 8.284, "b": 5.153, "c": 8.706}, "sites": [["Cu", "2a", 0, 0, 0.0001], ["Cu", "2a", 0, 0, 0.5007], ["Cu", "4c", 0.2446, 0, 0.1709], ["Cu", "4c", 0.2506, 0, 0.6715], ["Cu", "4d", 0, 0.2485, 0.7511], ["Cu", "4e", 0.5, 0.2485, 0.0933], ["Cu", "8f", 0.25, 0.2482, 0.921], ["Zn", "2b", 0.5, 0, 0.3429], ["Si", "2b", 0.5, 0, 0.8434]], "relaxed_in": "r²SCAN", "starting_structure": "a calculated one from the Alexandria database"}, "values": {"mean_charges_e": {"Cu": -0.02, "Zn": 0.24, "Si": -0.01}, "mean_basin_volumes_Å3": {"Cu": 11.5, "Zn": 11.2, "Si": 13.5}}, "ground_state": {"method": "r²SCAN", "program": "our DFT code", "energy_above_hull_meV_per_atom": 29, "magnetic_order": "none"}, "run_times": {"this_property": ["Our DFT code, r²SCAN single point with Bader charges (16 atoms, 1,200 k-points): 2.4 min on 16 vCPUs (Intel Xeon)."]}}